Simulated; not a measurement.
{"formula": "LaIn", "space_group": "Pm-3m", "property": "phonon spectrum", "method": {"name": "harmonic phonons by finite displacements in r²SCAN", "program": "The DFT code for the forces and phonopy 4.13 for the interpolation, with our own scripts for the force constants and sums", "known_error": "In our tests on crystals that r²SCAN makes metals without moments, the entropy at 298 K was typically 2% from the measured one and at worst 13% too low (13 crystals), the highest optical frequency at Γ, without any longitudinal shift, typically 4% and at worst 14% (14), and the zone's boundary wasn't tested."}, "notes": ["The force constants are from frozen waves at 6 distinct wavevectors, on a superlattice that is at least 13 Å across. The softest waves were calculated again with more k-points.", "The electrons are smeared by 0.15 eV, which weakens any anomaly that comes from the Fermi surface.", "The sums over the modes are given whether or not the crystal survives to each temperature, and leave out anharmonicity, thermal expansion and the electrons' part.", "The k-points can move a metal's low modes far: in our tests a denser mesh raised one by half in one metal, and made a large imaginary one real in another.", "An instability that the Fermi surface causes between the calculated wavevectors could be missed, as could a weak one to a uniform strain.", "The Debye temperature is that of a Debye spectrum with the same mean frequency, and can lie far from the usual one, which rests on the sound waves.", "The dispersion's lines are in the reciprocal axes of the conventional cell, and run from Γ up to the wave that doubles the primitive cell. A point with * is interpolated, which is least sure for the lowest branches, and can make a real mode imaginary.", "The remaining notes are on the crystal's structure and ground state.", "A real form can lie above another if it is made at high pressure or temperature. DFT can also misrank two forms, as r²SCAN puts rutile above anatase, and hcp Co above bcc."], "caution": "The crystal's structure or ground state is in some doubt; see the notes after the results.", "structure": {"cell": {"a": 3.956}, "sites": [["La", "1a", 0, 0, 0], ["In", "1b", 0.5, 0.5, 0.5]], "relaxed_in": "r²SCAN", "starting_structure": "a calculated one from the Materials Project"}, "values": {"has_imaginary_modes": false, "highest_frequency_cm-1": 149, "optical_frequencies_at_gamma_cm-1": [99, 99, 99], "frequencies_at_zone_boundary_cm-1": {"M": [20, 20, 54, 86, 149, 149], "X": [76, 76, 79, 79, 101, 113], "R": [108, 108, 108, 112, 112, 112]}, "dispersion_cm-1": {"(ζ, 0, 0)": {"ζ = 0": [0, 0, 0, 99, 99, 99], "ζ = 1/8*": [26, 26, 28, 98, 98, 104], "ζ = 1/4*": [48, 48, 58, 94, 94, 114], "ζ = 3/8*": [65, 65, 85, 87, 87, 117], "ζ = 1/2": [76, 76, 79, 79, 101, 113]}, "(ζ, ζ, 0)": {"ζ = 0": [0, 0, 0, 99, 99, 99], "ζ = 1/8*": [13, 35, 52, 96, 97, 108], "ζ = 1/4": [17, 58, 84, 88, 100, 128], "ζ = 3/8*": [19, 52, 60, 84, 136, 143], "ζ = 1/2": [20, 20, 54, 86, 149, 149]}, "(ζ, ζ, ζ)": {"ζ = 0": [0, 0, 0, 99, 99, 99], "ζ = 1/8*": [28, 28, 65, 91, 107, 107], "ζ = 1/4*": [49, 49, 59, 118, 119, 119], "ζ = 3/8*": [61, 80, 80, 123, 123, 135], "ζ = 1/2": [108, 108, 108, 112, 112, 112]}}, "density_of_states": {"bin_width_cm-1": 10, "percent_of_modes": [0, 1, 5, 7, 6, 8, 9, 10, 11, 10, 5, 5, 8, 11, 4]}, "mean_frequency_cm-1": 85, "mean_frequency_by_element_cm-1": {"La": 86, "In": 84}, "debye_temperature_of_the_mean_frequency_K": 163, "widest_gap_cm-1": 0, "zero_point_energy_meV_per_atom": 15.8, "vibrational_free_energy_meV_per_atom": {"50 K": 14, "100 K": 4, "200 K": -30, "298 K": -76, "600 K": -263, "1000 K": -571}, "vibrational_entropy_J_per_K_mol_atoms": {"50 K": 11.1, "100 K": 24.3, "200 K": 40.3, "298 K": 50.0, "600 K": 67.3, "1000 K": 80.0}, "isochoric_heat_capacity_J_per_K_mol_atoms": {"50 K": 15.5, "100 K": 21.7, "200 K": 24.1, "298 K": 24.5, "600 K": 24.8, "1000 K": 24.9}, "isochoric_specific_heat_at_298_K_J_per_g_K": 0.193, "mean_on_site_force_constant_N_per_m": {"La": 72, "In": 55}, "rms_displacement_along_one_axis_at_298_K_Å": {"La": 0.127, "In": 0.142}, "rms_displacement_along_one_axis_at_0_K_Å": {"La": 0.043, "In": 0.047}}, "ground_state": {"method": "r²SCAN", "program": "dft", "energy_above_hull_meV_per_atom": 19, "magnetic_order": "none"}, "notes_on_the_results": {"notes": ["The zone's boundary is listed only where a wave doubles the cell. The softest mode there has 58% of its kinetic energy on In and 42% on La. In moves furthest.", "The spectrum has no gap wider than 6 cm⁻¹.", "The remaining notes are on the crystal's structure and ground state.", "The crystal lies 19 meV per atom above another structure of this formula, one from our own calculations in space group I4/mmm."]}, "run_times": {"this_property": ["r²SCAN single point, 2 runs (2 atoms): 7 s (3,456 k-points) and 14 s (8,192 k-points) on 4 vCPUs (AMD EPYC).", "r²SCAN single point, 8 runs: from 19 s (2 atoms, 3,456 k-points) to 60 s (8 atoms, 864 k-points) on 16 vCPUs (AMD EPYC), summing to 5.0 min.", "phonopy, phonon spectrum and thermal properties from given force constants (2 atoms): 2 s on 4 vCPUs (AMD EPYC).", "phonopy, phonon density of states from given force constants (2 atoms): 2 s on 4 vCPUs (AMD EPYC).", "phonopy, phonon dispersion from given force constants (2 atoms): 2 s on 4 vCPUs (AMD EPYC).", "Together these used 82 vCPU-minutes."]}}